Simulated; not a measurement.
{"formula": "K2Mg(CO3)2", "space_group": "R-3m", "property": "Seebeck coefficient against doping and temperature", "of": {"carriers": "electrons"}, "method": {"name": "Boltzmann equation at a constant relaxation time, on HSE06's bands with spin–orbit coupling, as our own script fitted them to its levels and r²SCAN's", "program": "The DFT code and BoltzTraP2 26.3.1", "known_error": "In our only tests with gaps over 1 eV in r²SCAN, on three oxides and TiCoSb, whose gaps reach 2.2 eV, it fell short of all 14 measured coefficients, typically by a third."}, "notes": ["BoltzTraP2 interpolated the bands from 73 k-points that symmetry leaves distinct, and misses further points near the edges by about 1 meV.", "Each mass is that of one parabolic band with as many electrons and the same conductivity or Seebeck coefficient.", "The values without an axis are for grains of all orientations side by side.", "While one sign of carrier conducts, the coefficient depends on how the relaxation time changes with energy, and not on its length. The second set of values has scattering in proportion to the density of states, which in doped crystals missed measurements by more, nearly always falling short, and sometimes had the wrong sign.", "The highest power factor is sought among the dopings of 10¹⁷ to 10²¹ per cm³ that give the coefficient the carriers' own sign, and leave the Fermi level within 0.5 eV of the gap.", "Doping only moves the Fermi level in the static crystal's bands, which is crude at 10²¹ per cm³. Phonon drag and polarons are left out, and whether the crystal can be so doped or so heated isn't calculated.", "The remaining notes are on the crystal's structure and ground state.", "The gap in r²SCAN is typically 20 to 30% too narrow, by our tests."], "values": {"net_doping_per_cm3": [1e+18, 1e+19, 1e+20, 1e+21], "seebeck_coefficient_microvolt_per_K": {"300 K": [-499, -303, -127, -33], "600 K": [-590, -392, -203, -64], "900 K": [-644, -446, -253, -93]}, "seebeck_coefficient_with_scattering_by_density_of_states_microvolt_per_K": {"300 K": [-449, -255, -91, -14], "600 K": [-539, -342, -157, -30], "900 K": [-590, -392, -201, -47]}, "seebeck_coefficient_by_axis_microvolt_per_K": {"a": {"300 K": [-499, -303, -127, -34], "600 K": [-590, -393, -204, -66], "900 K": [-645, -447, -254, -96]}, "c": {"300 K": [-499, -303, -127, -31], "600 K": [-589, -391, -202, -58], "900 K": [-640, -442, -248, -82]}}, "conductivity_over_relaxation_time_1e18_per_ohm_m_s": {"300 K": [0.027, 0.27, 2.6, 22], "600 K": [0.026, 0.25, 2.5, 22], "900 K": [0.024, 0.24, 2.4, 21]}, "conductivity_over_relaxation_time_by_axis_1e18_per_ohm_m_s": {"a": {"300 K": [0.029, 0.29, 2.9, 25], "600 K": [0.028, 0.28, 2.8, 24], "900 K": [0.027, 0.27, 2.7, 24]}, "c": {"300 K": [0.021, 0.21, 2.1, 17], "600 K": [0.02, 0.2, 2.0, 17], "900 K": [0.019, 0.19, 1.9, 16]}}, "fermi_level_above_the_conduction_band_bottom_eV": {"300 K": [-0.08, -0.02, 0.06, 0.32], "600 K": [-0.23, -0.1, 0.03, 0.31], "900 K": [-0.39, -0.21, -0.02, 0.29]}, "conductivity_mass_in_electron_masses": {"300 K": [1.1, 1.1, 1.1, 1.3], "600 K": [1.1, 1.1, 1.1, 1.3], "900 K": [1.2, 1.2, 1.2, 1.3]}, "seebeck_mass_in_electron_masses": {"300 K": [1.0, 1.0, 1.1, 1.1], "600 K": [1.1, 1.1, 1.1, 1.1], "900 K": [1.1, 1.1, 1.1, 1.1]}, "highest_power_factor_over_relaxation_time_1e10_W_per_m_K2_s": {"300 K": 4.2, "600 K": 12, "900 K": 20}, "doping_at_that_power_factor_per_cm3": {"300 K": 1e+20, "600 K": 3e+20, "900 K": 4e+20}, "seebeck_coefficient_at_that_power_factor_microvolt_per_K": {"300 K": -130, "600 K": -135, "900 K": -141}, "gap_of_these_bands_eV": 6.18}, "structure": {"cell": {"a": 5.154, "c": 17.184}, "sites": [["K", "6c", 0, 0, 0.2103], ["Mg", "3a", 0, 0, 0], ["C", "6c", 0, 0, 0.404], ["O", "18h", 0.1443, 0.8557, 0.5947]], "relaxed_in": "r²SCAN", "starting_structure": "a calculated one from the Materials Project"}, "ground_state": {"method": "r²SCAN", "program": "dft", "energy_above_hull_meV_per_atom": 0, "magnetic_order": "none"}, "notes_on_the_results": {"notes": ["The bands are r²SCAN's, corrected by a fit to HSE06's own levels at 46 k-points. Near the edges the fit misses a point that is left out of it by about 3 meV, on average.", "The bands have a gap of 6.18 eV, against a gap of 4.90 eV in r²SCAN with spin–orbit coupling.", "Within 0.3 eV of their bottom, the conduction bands have minima at Γ (one valley)."]}, "run_times": {"this_property": ["r²SCAN+SOC single point with band energies, 3 runs (11 atoms, 108 k-points): from 7 s (bands at 10 k-points) to 10 s (bands at 57 k-points) on 16 vCPUs (AMD EPYC), summing to 26 s.", "Gaussian-process model of a hybrid's correction to the bands, 3 runs: 1 to 2 s each on 4 vCPUs (AMD EPYC), summing to 4 s.", "HSE06+SOC single point with band energies, 2 runs (11 atoms, 50 k-points, light settings): 42 s (bands at 20 k-points) and 62 s (bands at 16 k-points) on 16 vCPUs (AMD EPYC).", "BoltzTraP2, band interpolation and Boltzmann transport (11 atoms, 5 bands, 73 irreducible k-points): 4 s on 4 vCPUs (AMD EPYC).", "BoltzTraP2, band interpolation and search for valleys (11 atoms, 5 bands, 73 irreducible k-points): 2 s on 4 vCPUs (AMD EPYC).", "Together these used 35 vCPU-minutes."]}}